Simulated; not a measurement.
{"formula": "VP2Se6", "space_group": "R3", "property": "lattice thermal conductivity", "of": {"temperature_K": 300}, "method": {"name": "harmonic phonons by finite displacements in r²SCAN+rVV10", "program": "Our DFT code for the forces and phonopy 4.13 for the interpolation, with our own scripts for the force constants and sums", "known_error": "In our tests of r²SCAN, 11 of 136 crystals with a measured structure had an imaginary mode, and in 7 crystals whose lowest mode was at 20i to 73i cm⁻¹, VASP's lay within 9 cm⁻¹ of it."}, "notes": ["The electrons are smeared by 0.15 eV, which weakens any anomaly that comes from the Fermi surface.", "The modes are counted in a larger cell than the crystal's primitive one, and each wave holds several of the crystal's own. So Γ, the zone's boundary and a wave that doubles the cell are here the larger cell's, and no frequency counts as the crystal's value at one of those.", "The k-points can move a metal's low modes far: in our tests a denser mesh raised one by half in one metal, and made a large imaginary one real in another.", "The spectrum is that of this magnetic state, and weak moments that the real metal lacks could hide an instability.", "The remaining notes are on the crystal's structure and ground state.", "r²SCAN+rVV10 can give a metal moments that are too large, or that the real one lacks, and can choose the wrong order."], "caution": "Some of these results are doubtful; see the notes after them.", "values": {"conductivity_W_per_m_K": null}, "structure": {"cell": {"a": 6.236, "c": 19.621}, "sites": [["V", "3a", 0, 0, 0], ["P", "3a", 0, 0, 0.2773], ["P", "3a", 0, 0, 0.3884], ["Se", "9b", 0.021, 0.3608, 0.7502], ["Se", "9b", 0.0222, 0.6608, 0.583]], "relaxed_in": "r²SCAN+rVV10", "starting_structure": "a calculated one from the Alexandria database"}, "ground_state": {"method": "r²SCAN+rVV10", "program": "our DFT code", "energy_above_hull_meV_per_atom": 14, "magnetic_order": "antiferromagnetic", "kind_of_order_is_decided_in_this_method": false}, "notes_on_the_results": {"notes": ["No conductivity was calculated, since the Boltzmann equation needs every phonon to be real.", "The imaginary modes weren't calculated again with more k-points, although too few can make one where the bands are steep.", "There are imaginary modes at 4 of the 4 wavevectors that were calculated. The lowest calculated mode is 212i cm⁻¹ at Γ. It has 77% of its kinetic energy on V and 17% on Se, and moves the atoms mostly perpendicular to c. V moves furthest. So in r²SCAN the crystal would distort at 0 K, but that functional can invent such a mode in a magnetic metal. In our test it gave a stable ferromagnet (hcp Co) a mode of about 250i cm⁻¹ in two codes, where PBEsol has a real one at 266 cm⁻¹.", "The remaining notes are on the crystal's structure and ground state.", "The magnetic order is undecided, since the orders that were compared may have ended in different structures or states.", "Against the structure on which the magnetic orders were first compared, the lowest one's relaxation strains the crystal by up to 1.1% and shifts atoms by up to 0.12 Å.", "The V ions lie on a symmetry axis and, by a rough count from the net moment, may have their d level partly filled, and no run started from a Jahn–Teller distortion that alternates from ion to ion. So r²SCAN+rVV10 could have missed a gap that needs such a distortion, or an order of the orbitals or charges.", "The ground state's bands, in r²SCAN+rVV10, touch or overlap only slightly, and that functional can close a real gap."]}, "run_times": {"this_property": ["Our DFT code, r²SCAN+rVV10 single point, 163 runs (spin-polarised): from 52 s (36 atoms, 64 k-points) to 4.9 min (72 atoms, 32 k-points) on 16 vCPUs, summing to 8.8 h.", "phonopy, phonon spectrum and thermal properties from given force constants (18 atoms): 2 s on 4 vCPUs (AMD EPYC).", "phonopy, phonon density of states from given force constants (18 atoms): 2 s on 4 vCPUs (AMD EPYC).", "Together these used 141 vCPU-hours."]}}